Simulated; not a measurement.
{"material": "amorphous B₁O₁.₀₉N₀.₂₇ on monolayer MoS₂", "family": "amorphous insulators on monolayer channels", "design": {"channel": "MoS2", "host": "B", "guest": null, "share": 0.5, "nitrogen": 0.2}, "what": "one periodic stack of amorphous B₁O₁.₀₉N₀.₂₇ and monolayer MoS₂, with two interfaces", "formula": "Mo12B64H8N18O73S24", "method": "A stack is periodic, with one perfect trigonal prismatic sheet of 12 formula units between the two faces of a film of the insulator. The film was melted and quenched alone by the learned potential PET-MAD, with every mass set to 25 u, and four hydrogens on each face, which extra anions balance (two H₂O in an oxide). Restraints kept it within 21 Å, the anions apart, and each hydrogen on an anion near its face. That potential, with D3's dispersion, laid the sheet on the film and set the stack's height. Then r²SCAN+rVV10 relaxed its atoms for up to about eight steps at Γ, and r²SCAN at one other k-point lined up the sheet and the film's middle by the potentials at their atoms. The insulator's edges are medians over 6 cells of the glass alone, which PET-MAD quenched and r²SCAN relaxed. They are from PBE0 with 1/ε∞ of exact exchange, in one snapshot of PET-MAD's zero-point and 300 K vibrations. The sheet is cut from the 2H crystal, as r²SCAN+rVV10 relaxes that. Its edges are the free sheet's in HSE06, each moved as spin–orbit coupling moves r²SCAN's. The code is our DFT code, but for the crystal, the spin–orbit shifts and the glass's ε∞, which are VASP's.", "check_against_measurements": {"summary": "This method failed its check, against 20 barriers for holes by photoemission on MoS₂ and WS₂ of one or more layers. A change of insulator was 1.31 eV off (root mean square), where 0.5 was allowed and predicting no change gives 1.28. The values were 1.0 eV off, and the worst, one each of TiO₂ and ZnO, 2.5 eV. Three changes of channel on silica were 0.95 eV off, against 0.57. Six conduction edges by internal photoemission were from 0.4 eV too low to 1.4 eV too high. These figures are from before hydrogen was tethered to the anions in the melt. The channel's gap, which the barrier for electrons subtracts, is unchecked, as are the density, the permittivity and the bonds.", "properties": {}}, "caveats": ["The barriers rest on the dipoles of the film's faces, which the potential and the assumed amount of hydrogen set, and the standard errors leave that out. The potential feels no long-range field, and nothing keeps a film unpolarised. So a stack's barriers are for the film's middle, between faces whose own can differ by 2 eV. An insulator that is grown on a sheet may meet it quite differently, and its screening of the sheet's gap isn't included.", "A stack has a gap if r²SCAN gives it over 0.3 eV at its one k-point. The others are averaged in, and the mean is unsound if they are the majority.", "By our own rule, a cell is partly crystallised if its cations' strongest Bragg peak is over half a perfect crystal's. Glassy ones have 0.15 to 0.4 of it, and some lie between.", "The hybrid's gaps of these glasses can miss those of real films by about 2 eV either way. Silica's is 9.9 eV against a measured 8.9 (Afanas'ev and Stesmans, 2000).", "The quick quench leaves defects in some films, such as molecules of water, or silicon with under four anions."], "this_stack": {"electron_barrier_ev": 3.508, "hole_barrier_ev": 2.768, "r2scan_gap_at_one_k_point_ev": 2.138}, "mean_of_all_stacks": {"electron_barrier_ev": 3.092, "hole_barrier_ev": 3.188, "percent_with_a_gap": 93.75}, "partly_crystallised": false, "strongest_bragg_peak_of_the_cations": 0.12, "closest_pair_across_without_hydrogen": {"atoms": "S–B", "angstrom": 3.01}, "hydrogens_on_no_anion": 0, "quench_ps": 14.7, "structure_from_learned_potential": {"lattice_angstrom": [[11.0, 0.0, 0.0], [-5.5, 9.526, 0.0], [0.0, 0.0, 27.851]], "sites_fractional": [["Mo", 0.1682, 0.6737, 0.0579], ["S", 0.8334, 0.34, 0.0012], ["S", 0.8345, 0.3402, 0.1131], ["Mo", 0.3345, 0.0064, 0.0576], ["S", 0.002, 0.6737, 0.0024], ["S", 0.0011, 0.6738, 0.1134], ["Mo", 0.1685, 0.1725, 0.057], ["S", 0.8348, 0.8391, 0.0015], ["S", 0.8354, 0.841, 0.1133], ["Mo", 0.3346, 0.5063, 0.0574], ["S", 0.0011, 0.1729, 0.0011], ["S", 0.0007, 0.1737, 0.112], ["Mo", 0.5009, 0.8408, 0.0579], ["S", 0.1688, 0.5079, 0.0015], ["S", 0.1673, 0.5058, 0.1132], ["Mo", 0.5019, 0.34, 0.0573], ["S", 0.1686, 0.0059, 0.0015], ["S", 0.1681, 0.0071, 0.1134], ["Mo", 0.6689, 0.6731, 0.0577], ["S", 0.3355, 0.3403, 0.0014], ["S", 0.3343, 0.3393, 0.113], ["Mo", 0.8333, 0.0056, 0.057], ["S", 0.5026, 0.6752, 0.0029], ["S", 0.5012, 0.6734, 0.1134], ["Mo", 0.6675, 0.1732, 0.0573], ["S", 0.3346, 0.8398, 0.002], ["S", 0.3341, 0.8404, 0.1138], ["Mo", 0.8341, 0.5066, 0.0574], ["S", 0.5011, 0.1728, 0.0016], ["S", 0.5014, 0.1736, 0.1132], ["Mo", 0.0019, 0.8403, 0.0575], ["S", 0.6682, 0.5069, 0.0016], ["S", 0.668, 0.5067, 0.1133], ["Mo", 0.0005, 0.3406, 0.0568], ["S", 0.6664, 0.0062, 0.0015], ["S", 0.6682, 0.0073, 0.1133], ["B", 0.0566, 0.0083, 0.3924], ["O", 0.8023, 0.9204, 0.5784], ["B", 0.7978, 0.8557, 0.3711], ["O", 0.5058, 0.6481, 0.3862], ["B", 0.775, 0.6363, 0.7106], ["O", 0.5235, 0.3584, 0.3007], ["B", 0.3132, 0.5742, 0.7785], ["N", 0.5023, 0.0416, 0.2566], ["N", 0.3605, 0.1168, 0.723], ["O", 0.4617, 0.3253, 0.6655], ["N", 0.5859, 0.3578, 0.4532], ["B", 0.0091, 0.5764, 0.571], ["O", 0.8806, 0.6733, 0.6782], ["O", 0.0693, 0.1203, 0.2149], ["B", 0.436, 0.8966, 0.638], ["O", 0.8951, 0.4302, 0.2523], ["B", 0.5512, 0.4145, 0.8597], ["O", 0.739, 0.1937, 0.2294], ["O", 0.4467, 0.9044, 0.4479], ["B", 0.8879, 0.4731, 0.4221], ["O", 0.8234, 0.1462, 0.4299], ["B", 0.8412, 0.7167, 0.5029], ["B", 0.4532, 0.3248, 0.4279], ["B", 0.1294, 0.8128, 0.7469], ["O", 0.9818, 0.7897, 0.5079], ["N", 0.0169, 0.451, 0.5588], ["B", 0.6459, 0.0814, 0.2572], ["O", 0.6181, 0.6132, 0.6036], ["O", 0.8308, 0.5614, 0.3026], ["O", 0.6749, 0.2128, 0.7087], ["O", 0.9904, 0.2993, 0.2241], ["N", 0.2901, 0.787, 0.6301], ["N", 0.5984, 0.1418, 0.4295], ["B", 0.269, 0.665, 0.2693], ["N", 0.1375, 0.3373, 0.557], ["O", 0.8699, 0.3501, 0.7574], ["O", 0.2571, 0.1946, 0.5579], ["O", 0.7587, 0.775, 0.509], ["B", 0.3928, 0.2539, 0.7053], ["B", 0.5962, 0.8749, 0.8255], ["N", 0.4384, 0.2988, 0.8578], ["B", 0.8302, 0.4457, 0.6387], ["O", 0.1903, 0.1545, 0.8802], ["B", 0.7856, 0.576, 0.8308], ["B", 0.0467, 0.3656, 0.5253], ["B", 0.221, 0.9164, 0.4091], ["B", 0.2996, 0.1946, 0.8487], ["O", 0.6571, 0.0266, 0.367], ["O", 0.4215, 0.5546, 0.8992], ["B", 0.5014, 0.8443, 0.5622], ["B", 0.2066, 0.1759, 0.4485], ["O", 0.0971, 0.8699, 0.8857], ["O", 0.3402, 0.6599, 0.4382], ["O", 0.2694, 0.5422, 0.3639], ["O", 0.3639, 0.785, 0.5479], ["O", 0.1926, 0.961, 0.5443], ["O", 0.3403, 0.0381, 0.4233], ["O", 0.6106, 0.847, 0.778], ["B", 0.2537, 0.315, 0.5606], ["O", 0.5759, 0.5652, 0.4511], ["O", 0.2623, 0.116, 0.8067], ["B", 0.878, 0.2678, 0.4563], ["B", 0.5563, 0.409, 0.2549], ["O", 0.8194, 0.896, 0.6612], ["B", 0.0946, 0.8212, 0.5363], ["O", 0.7912, 0.4796, 0.8011], ["O", 0.6848, 0.4344, 0.2371], ["N", 0.1286, 0.6053, 0.6945], ["O", 0.9292, 0.9686, 0.3735], ["N", 0.4747, 0.9962, 0.6769], ["O", 0.0997, 0.9118, 0.3961], ["B", 0.2966, 0.4959, 0.3208], ["B", 0.3098, 0.1656, 0.7627], ["B", 0.0967, 0.6643, 0.3944], ["B", 0.2129, 0.747, 0.6758], ["O", 0.1088, 0.6946, 0.7717], ["O", 0.3817, 0.4342, 0.5725], ["O", 0.5969, 0.7927, 0.6962], ["N", 0.2231, 0.7871, 0.4093], ["O", 0.5936, 0.8348, 0.5323], ["O", 0.5192, 0.7697, 0.8577], ["N", 0.8967, 0.7229, 0.8289], ["B", 0.6033, 0.4182, 0.6689], ["O", 0.4004, 0.658, 0.7429], ["B", 0.3707, 0.6116, 0.3973], ["B", 0.6903, 0.9675, 0.3291], ["O", 0.7877, 0.2845, 0.8382], ["O", 0.467, 0.4269, 0.2266], ["B", 0.5365, 0.7643, 0.7406], ["B", 0.0961, 0.4105, 0.5904], ["O", 0.7504, 0.746, 0.403], ["B", 0.9176, 0.7728, 0.7806], ["O", 0.0292, 0.5585, 0.4269], ["O", 0.9174, 0.7994, 0.6059], ["B", 0.7284, 0.1473, 0.8391], ["B", 0.9956, 0.7474, 0.8678], ["O", 0.3386, 0.3996, 0.3202], ["B", 0.7112, 0.9116, 0.679], ["O", 0.6473, 0.5185, 0.7042], ["N", 0.1195, 0.7164, 0.5568], ["N", 0.8958, 0.3918, 0.6704], ["N", 0.813, 0.3541, 0.4523], ["N", 0.6674, 0.0156, 0.8402], ["B", 0.8967, 0.5709, 0.3449], ["O", 0.0453, 0.8656, 0.7593], ["O", 0.2634, 0.9317, 0.2816], ["B", 0.0518, 0.4775, 0.668], ["B", 0.3573, 0.9957, 0.7031], ["O", 0.6993, 0.0147, 0.2838], ["B", 0.6228, 0.0822, 0.6885], ["B", 0.4344, 0.3633, 0.334], ["B", 0.8139, 0.3145, 0.7121], ["B", 0.6948, 0.1008, 0.4085], ["O", 0.3371, 0.2887, 0.4559], ["O", 0.1241, 0.4386, 0.6375], ["O", 0.9698, 0.623, 0.8884], ["O", 0.7973, 0.7068, 0.7528], ["B", 0.4581, 0.029, 0.4342], ["O", 0.6888, 0.3962, 0.6397], ["B", 0.6609, 0.2839, 0.4459], ["O", 0.5377, 0.9104, 0.6059], ["B", 0.6517, 0.5027, 0.4664], ["O", 0.7205, 0.04, 0.6812], ["B", 0.8459, 0.8713, 0.6157], ["B", 0.4349, 0.6265, 0.8581], ["O", 0.7129, 0.8585, 0.3363], ["O", 0.2714, 0.5437, 0.2794], ["O", 0.3384, 0.2961, 0.7431], ["B", 0.8696, 0.3031, 0.235], ["B", 0.8162, 0.3718, 0.7987], ["O", 0.038, 0.6597, 0.3503], ["O", 0.1386, 0.084, 0.4854], ["B", 0.6114, 0.6567, 0.4139], ["O", 0.9958, 0.3029, 0.4828], ["B", 0.3339, 0.7802, 0.4339], ["B", 0.1933, 0.0788, 0.529], ["O", 0.1717, 0.5196, 0.7717], ["O", 0.7789, 0.578, 0.4883], ["B", 0.8004, 0.4738, 0.2644], ["O", 0.8194, 0.4914, 0.3832], ["O", 0.4535, 0.3321, 0.3796], ["O", 0.6698, 0.5345, 0.8603], ["B", 0.3781, 0.9184, 0.2738], ["O", 0.1418, 0.1458, 0.405], ["B", 0.257, 0.7607, 0.579], ["O", 0.3796, 0.7944, 0.2814], ["O", 0.3594, 0.5469, 0.82], ["N", 0.2322, 0.8592, 0.708], ["N", 0.9142, 0.5691, 0.6076], ["B", 0.7209, 0.8438, 0.5405], ["B", 0.1322, 0.6014, 0.7467], ["B", 0.5023, 0.5231, 0.5888], ["B", 0.028, 0.204, 0.2189], ["O", 0.1602, 0.66, 0.2446], ["B", 0.9037, 0.6847, 0.6295], ["H", 0.1776, 0.8426, 0.284], ["H", 0.482, 0.1142, 0.2425], ["H", 0.0782, 0.5672, 0.243], ["H", 0.5056, 0.4627, 0.1953], ["H", 0.1035, 0.9574, 0.8759], ["H", 0.0158, 0.6346, 0.9189], ["H", 0.4746, 0.6156, 0.9255], ["H", 0.219, 0.2093, 0.9092]]}, "structure_after_r2scan": {"lattice_angstrom": [[11.0, 0.0, 0.0], [-5.5, 9.526, 0.0], [0.0, 0.0, 27.851]], "sites_fractional": [["Mo", 0.1051, 0.6946, 0.0632], ["S", 0.7708, 0.3607, 0.0067], ["S", 0.7719, 0.3605, 0.1191], ["Mo", 0.2713, 0.0272, 0.0633], ["S", 0.9384, 0.6944, 0.0071], ["S", 0.9384, 0.694, 0.1195], ["Mo", 0.1049, 0.1938, 0.0631], ["S", 0.7716, 0.8605, 0.0069], ["S", 0.7711, 0.8605, 0.1193], ["Mo", 0.2714, 0.5269, 0.0629], ["S", 0.9379, 0.1934, 0.0067], ["S", 0.9379, 0.1947, 0.1182], ["Mo", 0.4379, 0.861, 0.0634], ["S", 0.1051, 0.5282, 0.0068], ["S", 0.1043, 0.5265, 0.1188], ["Mo", 0.4377, 0.3605, 0.0631], ["S", 0.1046, 0.0268, 0.0072], ["S", 0.1047, 0.0274, 0.1194], ["Mo", 0.6049, 0.6943, 0.063], ["S", 0.2715, 0.3601, 0.0069], ["S", 0.2712, 0.3605, 0.1193], ["Mo", 0.771, 0.0268, 0.063], ["S", 0.438, 0.6948, 0.0073], ["S", 0.4377, 0.6935, 0.1193], ["Mo", 0.6048, 0.1941, 0.0631], ["S", 0.2718, 0.8613, 0.0071], ["S", 0.2714, 0.8609, 0.1195], ["Mo", 0.772, 0.5275, 0.0632], ["S", 0.4376, 0.1939, 0.0071], ["S", 0.4383, 0.1942, 0.1194], ["Mo", 0.9379, 0.8605, 0.0633], ["S", 0.605, 0.5272, 0.0071], ["S", 0.605, 0.5275, 0.1189], ["Mo", 0.9378, 0.3608, 0.0625], ["S", 0.6043, 0.0272, 0.0071], ["S", 0.6051, 0.0277, 0.1194], ["B", 0.0723, 0.0059, 0.3838], ["O", 0.8073, 0.899, 0.5773], ["B", 0.8196, 0.8625, 0.3561], ["O", 0.5222, 0.6596, 0.3758], ["B", 0.8083, 0.6358, 0.7116], ["O", 0.5487, 0.4152, 0.2949], ["B", 0.3297, 0.5565, 0.7802], ["N", 0.4676, 0.0393, 0.2701], ["N", 0.3952, 0.1004, 0.7303], ["O", 0.4899, 0.3121, 0.6747], ["N", 0.6008, 0.3595, 0.4415], ["B", 0.0236, 0.5716, 0.5673], ["O", 0.9111, 0.6709, 0.6781], ["O", 0.9469, 0.0515, 0.2183], ["B", 0.4524, 0.8861, 0.6368], ["O", 0.8882, 0.4531, 0.2461], ["B", 0.5782, 0.4032, 0.866], ["O", 0.6935, 0.225, 0.2488], ["O", 0.4607, 0.9125, 0.4478], ["B", 0.9066, 0.4759, 0.4162], ["O", 0.8343, 0.1427, 0.4219], ["B", 0.8546, 0.7101, 0.4968], ["B", 0.4646, 0.3233, 0.4183], ["B", 0.1576, 0.7997, 0.7495], ["O", 0.9941, 0.7829, 0.5044], ["N", 0.0303, 0.4485, 0.551], ["B", 0.6124, 0.0894, 0.2661], ["O", 0.6213, 0.5953, 0.6017], ["O", 0.858, 0.6, 0.3008], ["O", 0.7, 0.2, 0.7078], ["O", 0.9275, 0.2683, 0.2319], ["N", 0.3048, 0.7793, 0.629], ["N", 0.6108, 0.1412, 0.42], ["B", 0.2563, 0.6607, 0.2659], ["N", 0.1497, 0.3332, 0.5501], ["O", 0.8943, 0.3537, 0.7544], ["O", 0.271, 0.1904, 0.5517], ["O", 0.7665, 0.7605, 0.5059], ["B", 0.434, 0.2423, 0.7161], ["B", 0.6108, 0.8663, 0.8253], ["N", 0.478, 0.2793, 0.8721], ["B", 0.8502, 0.435, 0.6371], ["O", 0.2349, 0.1024, 0.8918], ["B", 0.8025, 0.5621, 0.8312], ["B", 0.0577, 0.3603, 0.5183], ["B", 0.2338, 0.9148, 0.4049], ["B", 0.3473, 0.1637, 0.861], ["O", 0.6609, 0.0042, 0.3636], ["O", 0.455, 0.5507, 0.9007], ["B", 0.5137, 0.8363, 0.5599], ["B", 0.2207, 0.1734, 0.4416], ["O", 0.1383, 0.8235, 0.8855], ["O", 0.371, 0.6717, 0.4343], ["O", 0.28, 0.5515, 0.3613], ["O", 0.3767, 0.784, 0.5458], ["O", 0.2091, 0.958, 0.5372], ["O", 0.3528, 0.0392, 0.4171], ["O", 0.6265, 0.8419, 0.7775], ["B", 0.2599, 0.3053, 0.5597], ["O", 0.5974, 0.5701, 0.4369], ["O", 0.3193, 0.0934, 0.8173], ["B", 0.8905, 0.265, 0.4483], ["B", 0.5886, 0.4946, 0.2537], ["O", 0.8315, 0.8748, 0.6598], ["B", 0.1095, 0.8169, 0.5321], ["O", 0.7968, 0.4608, 0.8013], ["O", 0.7121, 0.517, 0.2328], ["N", 0.1493, 0.5915, 0.6936], ["O", 0.9536, 0.97, 0.3585], ["N", 0.4962, 0.9834, 0.6767], ["O", 0.1104, 0.9065, 0.392], ["B", 0.2903, 0.497, 0.3175], ["B", 0.3614, 0.1499, 0.7739], ["B", 0.1197, 0.663, 0.3904], ["B", 0.2326, 0.7346, 0.6759], ["O", 0.1317, 0.6764, 0.7717], ["O", 0.3712, 0.4097, 0.587], ["O", 0.6126, 0.7772, 0.6969], ["N", 0.2409, 0.7879, 0.4069], ["O", 0.6024, 0.821, 0.5298], ["O", 0.5348, 0.7594, 0.8569], ["N", 0.9249, 0.7028, 0.8312], ["B", 0.6294, 0.413, 0.6727], ["O", 0.4206, 0.6401, 0.7453], ["B", 0.3901, 0.6229, 0.3915], ["B", 0.6915, 0.9618, 0.3209], ["O", 0.8163, 0.2753, 0.8348], ["O", 0.511, 0.5462, 0.2342], ["B", 0.5535, 0.7515, 0.7415], ["B", 0.1119, 0.4112, 0.5826], ["O", 0.7688, 0.7556, 0.3893], ["B", 0.9506, 0.7616, 0.7841], ["O", 0.049, 0.5541, 0.4213], ["O", 0.9263, 0.7806, 0.6032], ["B", 0.7495, 0.1379, 0.8369], ["B", 0.0229, 0.7109, 0.8682], ["O", 0.3334, 0.4015, 0.3158], ["B", 0.7262, 0.8937, 0.6784], ["O", 0.6779, 0.5207, 0.7052], ["N", 0.1333, 0.7154, 0.5553], ["N", 0.9168, 0.3792, 0.6673], ["N", 0.8265, 0.3518, 0.4431], ["N", 0.6797, 0.006, 0.8411], ["B", 0.9203, 0.5882, 0.3413], ["O", 0.0801, 0.8574, 0.7646], ["O", 0.2331, 0.9136, 0.2969], ["B", 0.0718, 0.4704, 0.6638], ["B", 0.383, 0.9808, 0.7058], ["O", 0.6772, 0.015, 0.2785], ["B", 0.645, 0.0691, 0.6875], ["B", 0.4435, 0.3832, 0.3276], ["B", 0.8372, 0.3062, 0.7098], ["B", 0.7038, 0.093, 0.4017], ["O", 0.3518, 0.2868, 0.4482], ["O", 0.1433, 0.4438, 0.6292], ["O", 0.9842, 0.5804, 0.8872], ["O", 0.833, 0.7035, 0.7546], ["B", 0.471, 0.0322, 0.4288], ["O", 0.7106, 0.3919, 0.641], ["B", 0.675, 0.2843, 0.4353], ["O", 0.5526, 0.9004, 0.6039], ["B", 0.6702, 0.5058, 0.4533], ["O", 0.7398, 0.024, 0.6797], ["B", 0.8544, 0.8506, 0.6138], ["B", 0.4553, 0.6162, 0.8589], ["O", 0.7371, 0.8681, 0.3204], ["O", 0.2455, 0.5342, 0.2777], ["O", 0.3977, 0.2867, 0.7582], ["B", 0.832, 0.3117, 0.2419], ["B", 0.8364, 0.3638, 0.7966], ["O", 0.064, 0.6615, 0.3456], ["O", 0.1543, 0.0825, 0.4788], ["B", 0.6312, 0.6653, 0.4011], ["O", 0.0058, 0.2969, 0.4757], ["B", 0.3539, 0.7864, 0.4322], ["B", 0.2089, 0.0758, 0.5221], ["O", 0.1892, 0.4981, 0.7702], ["O", 0.7969, 0.5784, 0.4761], ["B", 0.8173, 0.5223, 0.2598], ["O", 0.8418, 0.5057, 0.3784], ["O", 0.4555, 0.3278, 0.3698], ["O", 0.6886, 0.5296, 0.8605], ["B", 0.3492, 0.9077, 0.2841], ["O", 0.1532, 0.1418, 0.3984], ["B", 0.2705, 0.7583, 0.5778], ["O", 0.3563, 0.7851, 0.2859], ["O", 0.3705, 0.531, 0.8233], ["N", 0.2573, 0.8456, 0.7099], ["N", 0.9351, 0.5593, 0.6068], ["B", 0.7283, 0.8268, 0.5385], ["B", 0.1512, 0.5823, 0.7456], ["B", 0.4995, 0.5032, 0.594], ["B", 0.9315, 0.1522, 0.2253], ["O", 0.1702, 0.6658, 0.2319], ["B", 0.9245, 0.6744, 0.629], ["H", 0.1556, 0.8234, 0.3065], ["H", 0.4421, 0.1151, 0.2653], ["H", 0.0932, 0.574, 0.2239], ["H", 0.5552, 0.6033, 0.2063], ["H", 0.155, 0.9175, 0.8792], ["H", 0.0424, 0.5841, 0.9136], ["H", 0.5196, 0.6175, 0.9235], ["H", 0.2565, 0.1434, 0.9234]]}, "definitions": "The barrier for holes is the channel's valence edge less the insulator's, and that for electrons is the insulator's conduction edge less the channel's. By our own rule, the glass's valence edge passes over one filled level for every 20 anions, which in oxides usually puts it 0.2 to 0.7 eV under the highest, and with nitrogen can put it further. Its conduction edge passes over up to as many empty levels that are spread over fewer than ten atoms.", "run_times": ["r²SCAN and HSE06 on the channel in our DFT code, 2 runs (3 to 12 atoms): 8 to 30 s each on 16 vCPUs (AMD EPYC, Intel Xeon).", "melt, quench and vibrations of the glass with PET-MAD, 6 runs (137 atoms): 1,628 to 3,449 s each on 4 vCPUs (AMD EPYC, Intel Xeon).", "r²SCAN relaxation of the glass in our DFT code, 6 runs (137 atoms): 357 to 791 s each on 16 vCPUs (AMD EPYC, Intel Xeon).", "levels of the glass in our DFT code, once with HSE06 and twice with dielectric-dependent PBE0, 6 runs (137 atoms): 206 to 301 s each on 16 vCPUs (AMD EPYC).", "melt and quench of the film with PET-MAD, 16 runs (163 atoms): 1,850 to 3,178 s each on 4 vCPUs (AMD EPYC).", "relaxation of the sheet on the film with PET-MAD and D3, 16 runs (199 atoms): 278 to 2,195 s each on 4 vCPUs (AMD EPYC, Intel Xeon).", "r²SCAN+rVV10 relaxation of the stack in our DFT code, 16 runs (199 atoms): 59 to 230 s each on 16 vCPUs (AMD EPYC, Intel Xeon)."]}